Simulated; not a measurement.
{"step": "C2* → 2 C*", "face": "Ni(111)", "about": "Part of a network of reactions for the thermal atomic layer deposition of Ni on itself. The slab was cut from the crystal at rev-vdW-DF2's lattice (a = 3.497 Å), and is 6.1 Å thick, with its lowest 50% of atoms held. It's a magnet in rev-vdW-DF2, with up to 0.7 μB on an atom, and the learned potentials that proposed its structures take no spin. In rev-vdW-DF2's tests of this slab with Cl, CO and an adatom, a finer k-mesh than the energies' moved an energy of adsorption by up to 0.01 eV (0.8%), a wider cell (where the site was the same) by 0.007 eV (0.4%), and more held layers by 0.01 eV (0.6%), where the percentages are of those energies' mean size. r²SCAN+rVV10 makes the clean slab a stronger magnet than rev-vdW-DF2 does (0.81 μB an atom against 0.65), and can stand apart on it: counted from CH₄ and H₂, it puts a C atom 0.48 eV higher, against at most 0.13 on the pure metals without spin.", "method": "Plane-wave PAW DFT in our DFT code. rev-vdW-DF2 made the structures and vibrations, from starts that learned potentials proposed, and r²SCAN+rVV10, optB88-vdW and RPBE are single points on those structures. optB88-vdW is close kin to rev-vdW-DF2, so their agreement shows little, and RPBE has no dispersion, so it binds large fragments too weakly. A star marks what is adsorbed. Each fragment is alone in its cell on a clean face, where a film that grows is crowded and rough. Energies are electronic, with no zero-point energy unless they say so. The slab is Ni64, with its lowest 32 atoms held, in a cell of 0.85 nm² by 20 Å, with a dipole correction. Its k-mesh is 2×2 shifted for structures and 3×3 shifted for energies, which are extrapolated from a Gaussian smearing of 0.2 eV. Each energy had a search for lower electronic states. rev-vdW-DF2's also tested for a magnet, and the other methods have spin only where it found one. Wavenumbers are with the slab held still, so by the reduced mass the stretch of a bond to one of its atoms is too low, by up to about half where that atom is much the lighter. Reactants and products are each at their lowest found, and apart, from runs that aren't among those timed here. Atoms count as bonded within 1.22 times the sum of their covalent radii plus 0.1 Å, and hollows of different stacking aren't told apart.", "search": "The learned potential PET-MAD began 18 scans and 40 guesses with the bonds half made, and refined the lowest, which it also tried at 24 other places. Another learned potential climbed from 32 copies of the lowest tops. DFT tried 3 of the lowest paths, and a lower one may exist. Moves between sites and conformers are taken to be faster than the step. One calculator jumped between all these structures, which is the likely cause of any warning on its trajectory's energy.", "known_errors": ["Against 15 barriers of small molecules on Ru, Rh, Ir and NiAl, derived from measurements (three are those of functionals that match molecular beams, one of them RPBE), the mean absolute error was 0.41 eV (46% of the mean size) in rev-vdW-DF2, 0.50 (55%) in r²SCAN+rVV10, 0.35 (39%) in optB88-vdW and 0.16 (18%) in RPBE. On average rev-vdW-DF2 put the 7 from the gas 0.56 eV (77%) too low, the 5 splittings on the surface 0.29 eV (31%) too low and the 3 recombinations 0.28 eV (22%) too high. In rev-vdW-DF2, 29 differences between them of over 0.2 eV (0.87 on average) were 58% off, and 86% had the right sign. So rev-vdW-DF2 missed our pass mark (0.2 eV and 25%, with differences under 50% off and 85% right in sign). RPBE met it. Trends between faces are barely tested. No measured case had a halogen, a precursor or a large ligand, or was on Mo or a silicide.", "No measured case had B, Si, P, a bare cluster or a C–C scission, and the error in an energy of formation grows with each atom.", "A random 162 steps were searched again on PET-MAD alone, about three times as hard and from another seed. In rev-vdW-DF2 its top was over 0.1 eV lower (about 14% of a typical barrier) in 24, and that much higher in 11. Only 10 of the lower ones were converged saddles that lead to the products, and those were at most 0.5 eV lower.", "As a test of the program alone, VASP made r²SCAN+rVV10 single points on the same structures for 1099 steps of smaller fragments without spin. Its barriers differed from our DFT code's by a mean 0.004 eV (0.6% of their mean size), and by at most 0.03."], "outcome": "The top is a saddle that was converged on DFT's forces, with a negative curvature along its mode. DFT relaxations from its two sides gave the structures before and after it. Those could stop at 0.05 eV/Å, so either may be a shelf and no true minimum.", "top_above_the_reactants_eV": {"rev-vdW-DF2": 1.46, "r²SCAN+rVV10": 1.79, "optB88-vdW": 1.49, "RPBE": 1.56, "range": "0.33 eV, 21% of their mean size (0.33 eV without RPBE)"}, "reaction_energy_eV": {"rev-vdW-DF2": 0.36, "r²SCAN+rVV10": 0.66, "optB88-vdW": 0.37, "RPBE": 0.51, "range": "0.30 eV, 63% of their mean size (0.30 eV without RPBE)", "signs": "agree"}, "rates": {"about": "By transition-state theory, at kT/h over the highest in free energy of the top and the two sides, with no tunnelling, diffusion or count of equivalent paths. Where two fragments meet, a constant is per site, and is to be multiplied by both coverages. The adsorbate's atoms vibrate harmonically on a rigid slab, with imaginary modes and those under 50 cm⁻¹ raised to that, which understates the entropy of what is loosely bound.", "°C": [200, 300, 400], "forward": {"rev-vdW-DF2_zero_point_change_to_the_top_eV": -0.05, "rev-vdW-DF2_prefactor_over_the_top_at_300_°C_per_s": "6.2e+12", "log10_rate_constant_per_s": {"rev-vdW-DF2": [-2.3, 0.4, 2.3], "r²SCAN+rVV10": [-5.7, -2.5, -0.2], "optB88-vdW": [-2.6, 0.1, 2.0], "RPBE": [-3.3, -0.4, 1.6], "range": [3.4, 2.9, 2.5], "range_without_RPBE": [3.4, 2.9, 2.5]}}, "backward": {"rev-vdW-DF2_zero_point_change_to_the_top_eV": -0.05, "rev-vdW-DF2_prefactor_over_the_top_at_300_°C_per_s": "1.2e+13", "log10_rate_constant_per_s": {"rev-vdW-DF2": [1.7, 3.7, 5.2], "r²SCAN+rVV10": [1.5, 3.5, 5.0], "optB88-vdW": [1.6, 3.6, 5.1], "RPBE": [2.4, 4.3, 5.6], "range": [0.9, 0.8, 0.6], "range_without_RPBE": [0.2, 0.2, 0.2]}}}, "in_rev-vdW-DF2": {"apart": {"C2*": "C to 3 Ni (×2)", "C*": "C to 3 Ni"}, "along_the_path": {"before": {"eV_against_the_top_on_the_structures_mesh": -1.46, "parting_C1–C2_Å": 1.34, "bonded": "C to 3 Ni (×2)"}, "top": {"eV_against_the_top_on_the_structures_mesh": 0.0, "parting_C1–C2_Å": 2.0, "bonded": "C to 3 Ni (×2)"}, "after": {"eV_against_the_top_on_the_structures_mesh": -0.66, "parting_C1–C2_Å": 2.96, "bonded": "C to 3 Ni (×2)"}}, "at_the_top": {"bonds_to_the_slab_Å": {"C1–Ni(s)": [1.76, 1.82, 1.85], "C2–Ni(s)": [1.76, 1.83, 1.85]}, "bader_charge_e": -0.87, "bader_charges_e": {"C1": -0.43, "C2": -0.43}, "work_function_eV": {"clean": 5.33, "with_it": 5.57}, "d_band_centre_of_the_bonded_atoms_when_clean_eV": -1.46, "moment_of_the_cell_μB": {"clean": 41.45, "with_it": 38.55}, "largest_move_of_a_slab_atom_Å": 0.24, "wavenumbers_cm-1": "352i 345 496 532 571 578", "structure_Å": "C1 0.00 0.00 1.09; C2 2.00 0.00 1.09; Ni(s) 0.99 1.03 -0.03; Ni(s) -0.25 -1.42 0.07; Ni(s) -1.42 0.78 0.19; Ni(s) 2.23 -1.42 0.07; Ni(s) 3.40 0.78 0.18"}}, "run_times": ["a search for a fragment's poses with the learned potential PET-MAD (66 atoms): 106 s on 16 vCPUs (Intel Xeon).", "a search for a step's saddles with the learned potential PET-MAD (66 atoms): 234 s on 16 vCPUs (AMD EPYC).", "rev-vdW-DF2 search for a saddle and its ends in our DFT code, with the learned potential PET-MAD choosing the steps, 2 runs (66 atoms): 534 to 1,846 s each on 16 vCPUs (Intel Xeon).", "rev-vdW-DF2 relaxation of a slab in our DFT code (64 atoms): 78 s on 16 vCPUs (AMD EPYC).", "rev-vdW-DF2 single point on a slab in our DFT code, with a search for lower electronic states, 3 runs (64 to 66 atoms): 79 to 282 s each on 16 vCPUs (AMD EPYC, Intel Xeon).", "r²SCAN+rVV10 single point on a slab in our DFT code, with a search for lower electronic states, 2 runs (64 to 66 atoms): 303 to 430 s each on 16 vCPUs (AMD EPYC).", "optB88-vdW single point on a slab in our DFT code, with a search for lower electronic states, 2 runs (64 to 66 atoms): 140 to 145 s each on 16 vCPUs (AMD EPYC).", "RPBE single point on a slab in our DFT code, with a search for lower electronic states, 2 runs (64 to 66 atoms): 125 to 141 s each on 16 vCPUs (AMD EPYC, Intel Xeon).", "searches for saddles and their ends with a learned potential, and not DFT (66 atoms): 5 s on one shared H100.", "rev-vdW-DF2 force constants of an adsorbate by finite differences in our DFT code (66 atoms): 284 s on 16 vCPUs (Intel Xeon)."]}